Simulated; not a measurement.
{"formula": "Ca2Mn(AsO4)2·2H2O", "space_group": "P2_1/c", "property": "refractive index and optical absorption", "method": {"name": "r²SCAN+U by independent particles, moved to HSE06's gap, without excitons, local fields, phonons or spin–orbit coupling", "program": "dft", "known_error": "We have no test on magnets, and in our tests on 54 other crystals with direct gaps over 1.2 eV, it missed the refractive index measured below the gap by 3% on average."}, "notes": ["In a magnet one shift for all transitions is crude, and those within an ion's own shell, which colour many such crystals, are missing.", "The onsets share the error of HSE06's gap. We have no test on such salts of divalent manganese, and in our tests on ten ionic halides without moments, to which it gave 4 to 6 eV, HSE06 was 1.1 to 2.6 eV narrower than the measured band gap.", "The remaining notes are on the crystal's structure and ground state.", "In our tests on oxides of divalent Mn or Ni, the gap in r²SCAN with a U was mostly too narrow, by up to 1.8 eV.", "r²SCAN+U can choose the wrong magnetic order, or give one to a crystal that really has none."], "values": {"refractive_index_at_long_wavelengths": 1.72, "electronic_permittivity": 2.95, "refractive_index_at_589_nm": 1.74, "refractive_index_at_589_nm_by_polarisation": {"at 3° from c": 1.73, "along b": 1.73, "nearly perpendicular to the bc plane": 1.75}, "birefringence_at_long_wavelengths": 0.025, "birefringence_at_589_nm": 0.025, "abbe_number": 53, "onset_of_direct_absorption_at_1_per_μm_eV": 5.34, "onset_above_band_gap_eV": 1.1, "onset_of_direct_absorption_at_10_per_μm_eV": 6.78, "direct_absorption_at_589_nm_per_μm": 0, "efficiency_of_an_ideal_solar_cell_0.5_μm_thick_by_direct_absorption_percent": 0.0}, "measured": ["Measured: refractive index 1.711 (brandtite, at 589 nm, single value).", "Measured: refractive index 1.711 (brandtite, at 589 nm)."], "structure": {"cell": {"a": 5.887, "b": 12.954, "c": 5.689, "beta": 108.2}, "sites": [["Ca", "4e", 0.4314, 0.1187, 0.7536], ["Mn", "2a", 0, 0, 0], ["H", "4e", 0.1067, 0.2111, 0.994], ["H", "4e", 0.3141, 0.1564, 0.1928], ["As", "4e", 0.2241, 0.622, 0.0746], ["O", "4e", 0.0492, 0.1731, 0.4988], ["O", "4e", 0.1963, 0.1435, 0.0283], ["O", "4e", 0.2461, 0.5357, 0.8563], ["O", "4e", 0.2905, 0.5559, 0.3468], ["O", "4e", 0.4446, 0.7075, 0.0801]], "relaxed_in": "r²SCAN+U (U = 1.7 eV on Mn)", "starting_structure": "a calculated one from the Materials Project"}, "ground_state": {"method": "r²SCAN+U", "program": "dft", "energy_above_hull_meV_per_atom": 0, "magnetic_order": "antiferromagnetic"}, "notes_on_the_results": {"notes": ["Every transition is moved up by 1.09 eV, which makes the least direct gap 4.25 eV, as in HSE06. That is also its band gap, to within 0.02 eV.", "The transition across r²SCAN+U's least direct gap is forbidden or nearly so: its Kane energy 2|p|²/m is under 0.01 eV. The first transition at that point whose mean Kane energy is 1 eV or more lies 2.13 eV higher.", "Direct absorption that is under 1 per μm, but can still matter in a thick piece, begins at the least direct gap of 4.25 eV.", "Some polarisation reaches 1 per μm at 5.11 eV, and at 5.54 eV all of them do, a spread of 0.43 eV. The first polarisation lies nearly perpendicular to the ab plane and the last along b, 90° apart.", "Up to 11 eV, the mean ε₂, smoothed, has a peak of 3.2 at 9.3 eV."]}, "run_times": {"this_property": ["HSE06 single point with band energies (76 atoms, 8 k-points, bands at 5 k-points, spin-polarised): 5.0 min on 32 vCPUs (AMD EPYC).", "r²SCAN+U single point with independent-particle optics (76 atoms, 63 k-points, 253 empty bands, spin-polarised): 53 min on 32 vCPUs (AMD EPYC).", "r²SCAN+U single point with independent-particle optics (76 atoms, 63 k-points, 1 k-point for the optics, 169 empty bands, spin-polarised): 10 min on 16 vCPUs (AMD EPYC).", "Together these used 34 vCPU-hours."]}}